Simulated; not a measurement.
{"formula": "LiBa4Ga5Se12", "space_group": "P-42_1c", "property": "the gap in a hybrid that is tuned to an exact condition in this crystal", "method": {"name": "an optimally tuned hybrid, starting from the crystal as relaxed in r²SCAN+rVV10", "program": "Our DFT code; Quantum ESPRESSO 7.5 and the patched development version 8.0dev_s227 for the tuning; Wannier90 4.0.3", "run_in": "an optimally tuned hybrid with spin–orbit coupling", "in_general": "It is a PBE-based variant of Wing et al.'s hybrid (arXiv:2012.03278). Exact exchange has a share 1/ε∞ at long range. At short range it is tuned until removing an electron from a valence Wannier function costs its level's depth. Elements beyond Ni bring spin–orbit coupling. On 16 simple solids' measured cells, ours missed measured gaps by 0.13 eV on average, 0.4 at worst, allowing for omitted zero-point motion. Quantum ESPRESSO gives the energies, Wannier90 the function, pydefect the images' term and our DFT code the bands. Our own scripts find the share and the function's level and spread, and take spin–orbit coupling and off-mesh edges from a simpler hybrid.", "caveats": ["With r²SCAN's permittivity in place of a hybrid's, this version's gaps lay 0.1 eV under the published method's on average in 16 solids, and 0.3 eV under at most."]}, "notes": ["The crystal as relaxed in r²SCAN+rVV10 was calculated, with no atom moved, in a hybrid based on PBE whose share of exact exchange changes smoothly with the distance between electrons, from one value to another, and is half-way at 1.3 Å. That distance, set by a range parameter of 0.2 per bohr, is held fixed. Quantum ESPRESSO and Wannier90 tuned the share, and our DFT code gave the bands."], "values": {"band_gap_by_the_optimally_tuned_hybrid_in_eV": 3.51, "excess_of_the_least_direct_gap_over_the_band_gap_by_the_optimally_tuned_hybrid_in_eV": 0, "tuned_share_of_exact_exchange_at_short_range_in_%": 37.5, "spread_of_the_Wannier_function_that_it's_tuned_on_in_Å²": 2.65}, "structure": {"cell": {"a": 13.612, "c": 6.525}, "sites": [["Li", "2a", 0, 0, 0], ["Ba", "8e", 0.0209, 0.3062, 0.0498], ["Ga", "2b", 0, 0, 0.5], ["Ga", "8e", 0.1431, 0.7557, 0.5527], ["Se", "8e", 0.0136, 0.6418, 0.5485], ["Se", "8e", 0.095, 0.9032, 0.7355], ["Se", "8e", 0.197, 0.7938, 0.2099]], "relaxed_in": "r²SCAN+rVV10", "starting_structure": "a measured one from the Crystallography Open Database"}, "notes_on_the_results": {"notes": ["At long range the share is 17.5%, the inverse of the electronic permittivity, which by perturbation theory in r²SCAN is 5.72, the mean of the principal values 5.68, 5.68 and 5.81.", "The share at short range was tuned on a Wannier function of the topmost isolated valence bands (31 per formula unit). Of the functions nearest to Se, which make up 98% of the levels near the valence top, it had the highest mean level in a first trial. Its centre is at Se, and its spread is 2.65 Å².", "In exact theory, taking an electron out of the highest filled level costs just that level's depth. A solid's bands are too spread out to show whether a hybrid obeys this, so it is asked of the function. In a cell of 88 atoms, with 0.27 eV added for the hole's periodic images, taking the electron out cost 0.19 eV more than the depth at a share of 27%, and 0.01 eV more than the depth at a share of 37%. A straight line through those gives the tuned share, 37.5%. An error of a tenth in the images' term would move that by 1.5 points.", "Band gap in the tuned hybrid, with spin–orbit coupling: 3.51 eV, direct, at Γ. Without the coupling the band gap is 3.65 eV."]}, "run_times": {"this_calculation": ["Our DFT code, r²SCAN DFPT permittivity and Born charges with their ground state (44 atoms, 12 k-points, further k-points of its own for the field's response): 1.8 min on 16 vCPUs (AMD EPYC).", "pydefect, image-charge correction: 2 s on 4 vCPUs (Intel Xeon).", "Our DFT code, PBE-based global hybrid single point with band energies (44 atoms, 4 k-points, bands at 6 k-points): 11 min on 32 vCPUs (AMD EPYC).", "Our DFT code, range-separated hybrid single point (44 atoms, 4 k-points): 3.9 min on 32 vCPUs (AMD EPYC).", "Our DFT code, r²SCAN+SOC single point with band energies (44 atoms, 6 k-points, with a search for the band edges over many further k-points): 1.8 min on 16 vCPUs (AMD EPYC).", "Our DFT code, PBE-based global hybrid+SOC single point (44 atoms, 4 k-points): 2.3 h on 32 vCPUs (Intel Xeon)."]}}